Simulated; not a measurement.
{"formula": "C12H6O4S2", "space_group": "P2_1/c", "property": "band gap", "method": {"name": "HSE06, without phonons or spin–orbit coupling, but for the values that name the coupling", "program": "dft", "known_error": ""}, "notes": ["HSE06's band edges were sought on its k-mesh, at points where the ground state's bands lie at or near their edges, and where its own levels pointed to a narrower gap. So a place that symmetry doesn't fix is usually taken from those bands, and is only rough.", "Coordinates of k are in the reciprocal axes of the conventional cell."], "structure": {"cell": {"a": 6.951, "b": 4.792, "c": 16.267, "beta": 110.62}, "sites": [["C", "4e", 0.0083, 0.087, 0.0369], ["C", "4e", 0.0399, 0.67, 0.835], ["C", "4e", 0.1266, 0.0765, 0.6476], ["C", "4e", 0.1547, 0.2137, 0.5757], ["C", "4e", 0.4125, 0.6887, 0.1626], ["C", "4e", 0.4394, 0.5579, 0.0954], ["H", "4e", 0.097, 0.6012, 0.7847], ["H", "4e", 0.4371, 0.1079, 0.4276], ["H", "4e", 0.5127, 0.646, 0.6982], ["O", "4e", 0.2555, 0.6313, 0.1939], ["O", "4e", 0.3127, 0.1514, 0.5472], ["S", "4e", 0.1652, 0.5731, 0.4076]], "relaxed_in": "r²SCAN+rVV10", "starting_structure": "a measured one from the Crystallography Open Database"}, "values": {"band_gap_eV": 3.04, "gap_type": "indirect", "valence_top_at": "near k = (0.23, 0.25, −0.48)", "conduction_bottom_at": "Γ", "least_direct_gap_eV": 3.14, "least_direct_gap_at": "Γ", "band_gap_with_spin_orbit_eV": 3.04}, "ground_state": {"method": "r²SCAN+rVV10", "program": "dft", "energy_above_hull_meV_per_atom": 411, "band_gap_eV": 2.34, "magnetic_order": "none"}, "notes_on_the_results": {"notes": ["Spin–orbit coupling doesn't change the gap in r²SCAN on this structure, and so is taken not to change HSE06's.", "The remaining notes are on the crystal's structure and ground state.", "Its volume ends 6% smaller than in the measured structure from which it began. The calculation leaves out thermal and zero-point expansion."]}, "run_times": {"this_property": ["HSE06 single point with band energies (48 atoms, 30 k-points, bands at 8 k-points): 25 s on 32 vCPUs (AMD EPYC).", "r²SCAN single point, 2 runs (48 atoms): 6 s (24 k-points) and 12 s (80 k-points) on 16 vCPUs (AMD EPYC).", "r²SCAN single point with band energies, 2 runs (48 atoms, 24 k-points): 12 s (bands at 56 k-points) and 12 s (bands at 38 k-points) on 16 vCPUs (AMD EPYC).", "r²SCAN+SOC single point with band energies (48 atoms, 24 k-points, with a search for the band edges over many further k-points): 16 s on 16 vCPUs (AMD EPYC).", "Together these used 29 vCPU-minutes.", "Of these, the runs added for a study of the band edges with spin–orbit coupling (methods run: r²SCAN, r²SCAN+SOC) used 15 vCPU-minutes.", "A calculation may also rest on runs that weren't added for it."]}}